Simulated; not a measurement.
{"series": "Gases through monolayer h-BN with a four-atom hole (one N and its three neighbours) whose 6 rim atoms each carry one H", "what_changes": "the gas", "about": "These values are gathered from the members' own records, and the series may have further members that aren't given here. A pair of members is compared in the methods that have both. The methods disagree on it if two put it in opposite orders, each by more than any stated margin, and it's otherwise too close to tell if one is within that margin. Signs are counted likewise. A percentage is null where the mean size is within the margin. Agreement between methods doesn't show that they're right.", "quantities": [{"quantity": "the highest saddle on the lowest way through that was found, over the free gas and the empty sheet (negative where it's no barrier to a molecule that comes from the gas), in eV", "methods_and_checks": ["Plane-wave PAW DFT in VASP 6.6.1, on a neutral, free-standing sheet. r²SCAN+rVV10 (in TaS₂ and NbS₂, rev-vdW-DF2) relaxed the minima and paths, which the learned potential PET-MAD-S 1.6 proposed, and the other functionals are single points at its structures. Energies are static, with no zero-point terms. This kind missed four of its five marks against measurements, in r²SCAN+rVV10, one of them only for want of two rates. The barriers out of bilayer silica's cage for Ar, Kr and Xe are 1% under, 11% over and 22% over those that we infer from release temperatures on Ru (Zhong et al., Adv. Funct. Mater. 29, 1806583), so their rise from Ar to Xe is 57% too steep. Ten wells on graphene are 19% deeper in all than values scaled from graphite's, and neon's twice as deep. Three wells' heights are within 4%. Of twelve measured limits on rates through perfect sheets, ten are met, and for two we have no rate. We found no measured barrier for a known vacancy, boundary or hole, so those are unchecked. The search can miss a lower path or minimum. Eight random cases were searched again, harder and from another seed: seven gave the same within 2 meV, and one a top 16% higher. In cells 1.8 times as large, three cases on graphene and h-BN had tops and wells within 7%. The other functionals are at the main one's lattice constant, so part of their spread is strain. In graphene and h-BN, RPBE gains about 0.8 eV for each Å by which the sheet's bonds lengthen in all, which can be most of a low barrier, and rev-vdW-DF2 a third of that. On the chalcogenides that turns the relaxations' noise into up to 0.01 eV, or all of helium's well. "], "members": [{"member": "H₂", "r²SCAN+rVV10": 0.37, "HSE06+D3(BJ)": 0.38, "rev-vdW-DF2": 0.44, "RPBE+D3(0)": 0.39}, {"member": "He", "r²SCAN+rVV10": 0.226, "HSE06+D3(BJ)": 0.237, "rev-vdW-DF2": 0.281, "RPBE+D3(0)": 0.24}, {"member": "H₂O", "note": "At the top the sheet's bonds are 0.11 Å longer in all than when it is empty. By a fit across our cases, that alone lowers RPBE+D3(0)'s value by about 0.1 eV, as the sheet isn't at its own lattice constant, so the spread here isn't that of the fully relaxed methods.", "r²SCAN+rVV10": 0.43, "HSE06+D3(BJ)": 0.59, "rev-vdW-DF2": 0.54, "RPBE+D3(0)": 0.58}, {"member": "HF", "note": "At the top the sheet's bonds are 0.15 Å longer in all than when it is empty. By a fit across our cases, that alone lowers RPBE+D3(0)'s value by about 0.1 eV, as the sheet isn't at its own lattice constant, so the spread here isn't that of the fully relaxed methods.", "r²SCAN+rVV10": 0.034, "HSE06+D3(BJ)": 0.219, "rev-vdW-DF2": 0.127, "RPBE+D3(0)": 0.193}, {"member": "Ne", "r²SCAN+rVV10": 0.42, "HSE06+D3(BJ)": 0.57, "rev-vdW-DF2": 0.57, "RPBE+D3(0)": 0.59}, {"member": "N₂", "r²SCAN+rVV10": 1.34, "HSE06+D3(BJ)": 1.5, "rev-vdW-DF2": 1.36, "RPBE+D3(0)": 1.33}, {"member": "O₂", "r²SCAN+rVV10": 0.83, "HSE06+D3(BJ)": 1.11, "rev-vdW-DF2": 0.87, "RPBE+D3(0)": 0.96}, {"member": "Ar", "r²SCAN+rVV10": 1.68, "HSE06+D3(BJ)": 1.81, "rev-vdW-DF2": 1.67, "RPBE+D3(0)": 1.72}], "agreement": {"margin": 0.05, "all methods": {"on_each_member's_sign": {"agree": 7, "disagree": 0, "too_close_to_tell": 1}, "on_each_pair's_order": {"agree": 25, "disagree": 0, "too_close_to_tell": 3}}, "HSE06+D3(BJ) against r²SCAN+rVV10": {"on_each_member's_sign": {"agree": 7, "disagree": 0, "too_close_to_tell": 1}, "on_each_pair's_order": {"agree": 25, "disagree": 0, "too_close_to_tell": 3}, "mean_difference": 0.136, "mean_absolute_difference_as_percent_of_the_mean_size": 20.4, "mean_absolute_difference_in_changes_between_members_as_percent_of_their_mean_size": 15.5}, "rev-vdW-DF2 against r²SCAN+rVV10": {"on_each_member's_sign": {"agree": 7, "disagree": 0, "too_close_to_tell": 1}, "on_each_pair's_order": {"agree": 26, "disagree": 0, "too_close_to_tell": 2}, "mean_difference": 0.066, "mean_absolute_difference_as_percent_of_the_mean_size": 10.3, "mean_absolute_difference_in_changes_between_members_as_percent_of_their_mean_size": 9.4}, "RPBE+D3(0) against r²SCAN+rVV10": {"on_each_member's_sign": {"agree": 7, "disagree": 0, "too_close_to_tell": 1}, "on_each_pair's_order": {"agree": 25, "disagree": 0, "too_close_to_tell": 3}, "mean_difference": 0.0841, "mean_absolute_difference_as_percent_of_the_mean_size": 13.0, "mean_absolute_difference_in_changes_between_members_as_percent_of_their_mean_size": 13.3}}}, {"quantity": "the lowest unbonded minimum that was found at the opening before any hump of the way through, from above, over the free gas and the empty sheet (negative where it binds), in eV", "methods_and_checks": ["Plane-wave PAW DFT in VASP 6.6.1, on a neutral, free-standing sheet. r²SCAN+rVV10 (in TaS₂ and NbS₂, rev-vdW-DF2) relaxed the minima and paths, which the learned potential PET-MAD-S 1.6 proposed, and the other functionals are single points at its structures. Energies are static, with no zero-point terms. This kind missed four of its five marks against measurements, in r²SCAN+rVV10, one of them only for want of two rates. The barriers out of bilayer silica's cage for Ar, Kr and Xe are 1% under, 11% over and 22% over those that we infer from release temperatures on Ru (Zhong et al., Adv. Funct. Mater. 29, 1806583), so their rise from Ar to Xe is 57% too steep. Ten wells on graphene are 19% deeper in all than values scaled from graphite's, and neon's twice as deep. Three wells' heights are within 4%. Of twelve measured limits on rates through perfect sheets, ten are met, and for two we have no rate. We found no measured barrier for a known vacancy, boundary or hole, so those are unchecked. The search can miss a lower path or minimum. Eight random cases were searched again, harder and from another seed: seven gave the same within 2 meV, and one a top 16% higher. In cells 1.8 times as large, three cases on graphene and h-BN had tops and wells within 7%. The other functionals are at the main one's lattice constant, so part of their spread is strain. In graphene and h-BN, RPBE gains about 0.8 eV for each Å by which the sheet's bonds lengthen in all, which can be most of a low barrier, and rev-vdW-DF2 a third of that. On the chalcogenides that turns the relaxations' noise into up to 0.01 eV, or all of helium's well. "], "members": [{"member": "H₂", "r²SCAN+rVV10": -0.071, "HSE06+D3(BJ)": -0.086, "rev-vdW-DF2": -0.07, "RPBE+D3(0)": -0.089}, {"member": "He", "r²SCAN+rVV10": -0.018, "HSE06+D3(BJ)": -0.028, "rev-vdW-DF2": -0.021, "RPBE+D3(0)": -0.03}, {"member": "H₂O", "r²SCAN+rVV10": -0.42, "HSE06+D3(BJ)": -0.36, "rev-vdW-DF2": -0.36, "RPBE+D3(0)": -0.33}, {"member": "HF", "r²SCAN+rVV10": -0.4, "HSE06+D3(BJ)": -0.3, "rev-vdW-DF2": -0.35, "RPBE+D3(0)": -0.33}, {"member": "Ne", "r²SCAN+rVV10": -0.075, "HSE06+D3(BJ)": -0.04, "rev-vdW-DF2": -0.04, "RPBE+D3(0)": -0.046}, {"member": "N₂", "r²SCAN+rVV10": -0.16, "HSE06+D3(BJ)": -0.159, "rev-vdW-DF2": -0.152, "RPBE+D3(0)": -0.158}, {"member": "O₂", "r²SCAN+rVV10": -0.159, "HSE06+D3(BJ)": -0.111, "rev-vdW-DF2": -0.133, "RPBE+D3(0)": -0.119}, {"member": "Ar", "r²SCAN+rVV10": -0.128, "HSE06+D3(BJ)": -0.12, "rev-vdW-DF2": -0.113, "RPBE+D3(0)": -0.109}], "agreement": {"margin": 0.02, "all methods": {"on_each_member's_sign": {"agree": 7, "disagree": 0, "too_close_to_tell": 1}, "on_each_pair's_order": {"agree": 22, "disagree": 0, "too_close_to_tell": 6}}, "HSE06+D3(BJ) against r²SCAN+rVV10": {"on_each_member's_sign": {"agree": 7, "disagree": 0, "too_close_to_tell": 1}, "on_each_pair's_order": {"agree": 23, "disagree": 0, "too_close_to_tell": 5}, "mean_difference": 0.0284, "mean_absolute_difference_as_percent_of_the_mean_size": 19.4, "mean_absolute_difference_in_changes_between_members_as_percent_of_their_mean_size": 27.9}, "rev-vdW-DF2 against r²SCAN+rVV10": {"on_each_member's_sign": {"agree": 7, "disagree": 0, "too_close_to_tell": 1}, "on_each_pair's_order": {"agree": 23, "disagree": 0, "too_close_to_tell": 5}, "mean_difference": 0.024, "mean_absolute_difference_as_percent_of_the_mean_size": 13.8, "mean_absolute_difference_in_changes_between_members_as_percent_of_their_mean_size": 16.4}, "RPBE+D3(0) against r²SCAN+rVV10": {"on_each_member's_sign": {"agree": 7, "disagree": 0, "too_close_to_tell": 1}, "on_each_pair's_order": {"agree": 22, "disagree": 0, "too_close_to_tell": 6}, "mean_difference": 0.0275, "mean_absolute_difference_as_percent_of_the_mean_size": 19.6, "mean_absolute_difference_in_changes_between_members_as_percent_of_their_mean_size": 27.2}}}]}